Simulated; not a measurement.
{"formula": "CaAg2Si2", "space_group": "P4/nmm", "property": "optical response and colour of a metal", "method": {"name": "r²SCAN", "program": "dft", "known_error": "In our tests on 21 metals, its reflectance near 633 nm missed the measured one by 4 percentage points in the median, but by 19 to 28 in copper, TiN and AuAl₂, and in an earlier test by 38 in VN."}, "notes": ["The spectrum is that of independent particles, without local fields or spin–orbit coupling. The free electrons' damping isn't calculated, but taken as 0.1 eV. The transitions between bands are smeared by 0.1 eV, and their lifetimes, which would smooth peaks and dips, are left out.", "A reflectance is a flat surface's at normal incidence, and the colour is that of its mirror reflection in daylight. They and ε are means over polarisations. The film is free-standing and has that mean ε, and the sunlight is AM1.5G. The sphere is far smaller than the wavelength, and a value for a range is a mean over photon energy. The dip is the lowest clear local minimum from 390 to 750 nm, and its place is only rough.", "r²SCAN puts the filled d bands of Ag too high, so any transitions from them begin too low, in a true metal by some tenths of an eV.", "The lowest plasmon is taken as the first energy at which ε₁ rises through zero with an ε₂ under 2, or under 5 if that zero is sharp. The strongest peak of energy loss can lie far higher. Over 8 eV ε₁ often grazes zero, so the plasmon can be many eV wide, and another zero could have counted. Its energy hasn't been tested against measurement."], "caution": "The crystal's structure or ground state is in some doubt; see the notes after the results.", "values": {"unscreened_plasma_energy_of_free_electrons_eV": 5.4, "least_unscreened_plasma_energy_over_polarisations_eV": 4.97, "polarisation_of_plasmon_and_onset": "across c", "lowest_plasmon_eV": 13.17, "interband_onset_eV": null, "reflectance_percent": {"450 nm": 38, "550 nm": 52, "633 nm": 67, "650 nm": 68}, "permittivity_at_633_nm": {"ε1": -9.2, "ε2": 8.6}, "dip_in_reflectance": {"wavelength_nm": 490, "reflectance_percent": 35}, "interband_ε2": {"0.5 eV": 61, "0.75 eV": 29, "1 eV": 23, "1.25 eV": 22, "1.5 eV": 22, "2 eV": 7.7, "3 eV": 9.9, "5 eV": 6.4}, "plasmonic_quality_−ε1/ε2_at_633_nm": 1.1, "colour_CIELAB": {"L*": 77, "a*": 10, "b*": 17, "C*": 20}, "sunlight_absorbed_by_an_opaque_piece_percent": 36, "daylight_through_a_10_nm_film_percent": 50, "width_of_hyperbolic_range_eV": 0.0, "absorption_of_a_small_sphere_in_water_um2_per_um3": {"400 to 700 nm": 26, "700 to 1350 nm": 5.1}, "mean_interband_ε2_from_800_to_2500_nm": 28}, "structure": {"origin_choice": 2, "cell": {"a": 4.207, "c": 10.897}, "sites": [["Ca", "2c", 0.25, 0.25, 0.2455], ["Ag", "2a", 0.75, 0.25, 0], ["Ag", "2c", 0.25, 0.25, 0.6372], ["Si", "2b", 0.75, 0.25, 0.5], ["Si", "2c", 0.25, 0.25, 0.8632]], "relaxed_in": "r²SCAN", "starting_structure": "a guess, made by putting other elements into a structure that a learned potential had relaxed, and scaling its cell"}, "ground_state": {"method": "r²SCAN", "program": "dft", "energy_above_hull_meV_per_atom": 157, "magnetic_order": "none"}, "notes_on_the_results": {"notes": ["The free electrons' plasma energy is 5.40 eV (5.6 across c and 5.0 along c). The plasmon is given for light polarised across c, where the crystal conducts best. That polarisation's ε₁ first rises through zero at 2.54 eV, but with an ε₂ of 6.8 that is too damped to count as a plasmon. The lowest zero that is sharp, or has little loss, is the plasmon at 13.17 eV.", "Up to 8 eV, the mean ε₂ of the transitions between bands has a local peak of 11 at 3.3 eV. For light polarised across c, the ε₂ of the transitions between bands is already over 1 at 0.3 eV, the lowest energy that is looked at, so no onset is given. A clear window, in which it stays under 1 just above the plasmon, is looked for only where the plasmon lies under 5 eV.", "At 633 nm, by axis, ε is −11 + 8.9i across c and −5.1 + 7.9i along c. Depending on the polarisation, it reflects 72% across c and 56% along c, a contrast of 16 points.", "Between 0.5 and 5 eV, a small sphere of it in water absorbs with its most prominent peak at 2.34 eV, where its cross-section for each volume is 40 μm² per μm³ and ε is −3.5 + 5.6i for the polarisation that absorbs most. By 5 eV that cross-section has risen further, to 81. The sphere's plasmon needs ε₁ near −3.5 and a small ε₂.", "From 3.28 eV to 4.05 eV, ε₁ is negative for one polarisation and positive for another, and that is the widest of several such stretches. But to count as hyperbolic it has to be larger in size than ε₂ in both, and no such range is 0.05 eV wide. Within that stretch it comes nearest at 3.37 eV, where ε is −1.3 + 11i across c and 1.2 + 10i along c.", "The remaining notes are on the crystal's structure and ground state.", "Another structure of this formula, one built by analogy with a form of CaAu₂Si₂, in space group I4/mmm, lies 147 meV per atom below the crystal."]}, "run_times": {"this_property": ["r²SCAN single point with independent-particle optics (10 atoms, 300 k-points, 75-point k-mesh for the optics, 124 bands, k·p interpolation between the k-points): 78 s on 4 vCPUs (Intel Xeon)."]}}